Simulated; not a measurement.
{"formula": "Ca4BiSbS", "space_group": "I4mm", "property": "Seebeck coefficient against doping and temperature", "of": {"carriers": "electrons"}, "method": {"name": "Boltzmann equation at a constant relaxation time, on r²SCAN's bands with spin–orbit coupling and without rVV10", "program": "The DFT code and BoltzTraP2 26.3.1", "known_error": "In our tests on 18 doped crystals with gaps under 1 eV in r²SCAN, it missed 76 measured coefficients by 24 μV/K in the median, and nine in ten by under 100. Our checks add no k-points between the lines that a note describes, so a value can occasionally be off by several times what they show, above all where many bands cross near an edge, as in a supercell."}, "notes": ["Each mass is that of one parabolic band with as many electrons and the same conductivity or Seebeck coefficient. Those are of the electrons alone, and count the undoped crystal's own among them.", "The values without an axis are for grains of all orientations side by side.", "While one sign of carrier conducts, the coefficient depends on how the relaxation time changes with energy, and not on its length. The second set of values has scattering in proportion to the density of states, which in doped crystals missed measurements by more, nearly always falling short, and sometimes had the wrong sign.", "Doping only moves the Fermi level in the static crystal's bands, which is crude at 10²¹ per cm³. Phonon drag and polarons are left out, and whether the crystal can be so doped or so heated isn't calculated.", "The remaining notes are on the crystal's structure and ground state.", "Without spin–orbit coupling, the gap in r²SCAN+rVV10 of a compound of Pb, Bi or Po can be far wider than the real one, as it is in PbTe and Bi₂Te₃.", "With spin–orbit coupling a gap in r²SCAN+rVV10 is usually too narrow, so it needn't be nearer the real one than the gap without."], "caution": "Some of these results are doubtful; see the notes after them.", "structure": {"cell": {"a": 5.139, "c": 16.438}, "sites": [["Ca", "2a", 0, 0, 0], ["Ca", "2a", 0, 0, 0.3494], ["Ca", "4b", 0, 0.5, 0.1721], ["Bi", "2a", 0, 0, 0.8096], ["Sb", "2a", 0, 0, 0.539], ["S", "2a", 0, 0, 0.1741]], "relaxed_in": "r²SCAN+rVV10", "starting_structure": "a calculated one from the Open Quantum Materials Database"}, "values": {"net_doping_per_cm3": [1e+18, 1e+19, 1e+20, 1e+21], "seebeck_coefficient_microvolt_per_K": {"300 K": [-395, -214, -111, -42], "600 K": [-548, -355, -192, -79], "900 K": [-507, -438, -256, -113]}, "seebeck_coefficient_with_scattering_by_density_of_states_microvolt_per_K": {"300 K": [-320, -134, -7, -19], "600 K": [-429, -235, -75, -27], "900 K": [-296, -310, -136, -36]}, "seebeck_coefficient_by_axis_microvolt_per_K": {"a": {"300 K": [-396, -216, -114, -43], "600 K": [-551, -359, -194, -79], "900 K": [-552, -440, -257, -111]}, "c": {"300 K": [-386, -199, -78, -25], "600 K": [-514, -322, -163, -81], "900 K": [-134, -410, -241, -142]}}, "conductivity_over_relaxation_time_1e18_per_ohm_m_s": {"300 K": [0.073, 0.69, 5.3, 34], "600 K": [0.054, 0.53, 4.6, 33], "900 K": [0.051, 0.43, 4.0, 30]}, "conductivity_over_relaxation_time_by_axis_1e18_per_ohm_m_s": {"a": {"300 K": [0.097, 0.93, 7.3, 47], "600 K": [0.074, 0.72, 6.4, 46], "900 K": [0.068, 0.59, 5.5, 42]}, "c": {"300 K": [0.023, 0.22, 1.3, 5.9], "600 K": [0.014, 0.14, 1.0, 5.7], "900 K": [0.016, 0.098, 0.86, 5.8]}}, "undoped_seebeck_coefficient_microvolt_per_K": {"600 K": 67, "900 K": 56}, "undoped_seebeck_coefficient_with_scattering_by_density_of_states_microvolt_per_K": {"600 K": 314, "900 K": 257}, "undoped_seebeck_coefficient_by_axis_microvolt_per_K": {"a": {"600 K": -188, "900 K": -104}, "c": {"600 K": 633, "900 K": 466}}, "undoped_conductivity_over_relaxation_time_1e18_per_ohm_m_s": {"600 K": 0.001, "900 K": 0.029}, "undoped_conductivity_over_relaxation_time_by_axis_1e18_per_ohm_m_s": {"a": {"600 K": 0.001, "900 K": 0.031}, "c": {"600 K": 0.00093, "900 K": 0.024}}, "undoped_carriers_of_each_sign_per_cm3": {"600 K": 8200000000000000.0, "900 K": 2.9e+17}, "fermi_level_above_the_conduction_band_bottom_eV": {"300 K": [-0.05, 0.02, 0.12, 0.33], "600 K": [-0.18, -0.06, 0.08, 0.32], "900 K": [-0.34, -0.17, 0.02, 0.29]}, "conductivity_mass_in_electron_masses": {"300 K": [0.39, 0.41, 0.53, 0.84], "600 K": [0.52, 0.53, 0.61, 0.86], "900 K": [0.66, 0.66, 0.71, 0.95]}, "seebeck_mass_in_electron_masses": {"300 K": [0.47, 0.5, 0.88, 1.4], "600 K": [0.77, 0.79, 0.97, 1.4], "900 K": [1.0, 1.0, 1.1, 1.4]}, "highest_power_factor_over_relaxation_time_1e10_W_per_m_K2_s": {"300 K": 6.9, "600 K": 21, "900 K": 39}, "doping_at_that_power_factor_per_cm3": {"300 K": 2e+20, "600 K": 4e+20, "900 K": 8e+20}, "seebeck_coefficient_at_that_power_factor_microvolt_per_K": {"300 K": -93, "600 K": -111, "900 K": -127}, "with_a_coefficient_of_at_least_100_microvolt_per_K": {"highest_power_factor_over_relaxation_time_1e10_W_per_m_K2_s": {"300 K": 6.9}, "doping_at_that_power_factor_per_cm3": {"300 K": 1e+20}, "seebeck_coefficient_at_that_power_factor_microvolt_per_K": {"300 K": -100}}, "gap_of_these_bands_eV": 0.82}, "ground_state": {"method": "r²SCAN+rVV10", "program": "dft", "energy_above_hull_meV_per_atom": 81, "magnetic_order": "none"}, "notes_on_the_results": {"notes": ["The undoped crystal's own electrons and holes change the coefficient by 10 μV/K or more up to 10¹⁸ per cm³ at 900 K, and the second set's often at heavier doping and lower temperature too. Those values hang on the gap, and on giving electrons and holes the same relaxation time. r²SCAN usually makes a gap too narrow. HSE06 gives these bands a gap of 1.03 eV.", "The bands have a gap of 0.82 eV, against a gap of 1.12 eV without spin–orbit coupling.", "Within 0.3 eV of their bottom, the conduction bands have minima at the zone-boundary point k = (0, 0, 1) (one valley), at the zone-boundary point k = (0, 0, 1) (one valley, 0.12 eV higher) and at the zone-boundary point k = (0, 0, 1) (one valley, 0.27 eV higher). Here k is in the reciprocal axes of the conventional cell. Valleys with a barrier of under 15 meV between them count as one. Where two bands cross, the interpolation can make the crossing look like a valley.", "The sums count the calculated bands' states within 1.2 eV of the band edges, with BoltzTraP2's limit on the Fermi function's argument (fd._FD_XMAX) set to 60. For the second set, our script finds the mean squared velocity at each energy in bins of 0.005 meV, on up to eight randomly shifted k-meshes.", "BoltzTraP2 interpolated the bands from 233 k-points that symmetry leaves distinct, and misses further points near the edges by about 1 meV. The crystal's lattice planes lie up to 8.2 Å apart, so each k-point near a band edge was put on a line of 16 across the zone, at right angles to those planes. As a check, the sums were repeated with lines of half as many, and with a Fourier series that is smoother from one line to the next, each time with other random shifts. That changes the given tables of Seebeck coefficients and conductivities by 3% or less, with a coefficient's size taken as at least 86 μV/K and at most 500.", "The undoped values hang on the gap, and the coefficient above all on the assumption that electrons and holes have the same relaxation time. At 600 K they hold only for a perfect crystal, since a real one's defects can outnumber so few carriers. At 300 K so few carriers cross the gap that they aren't given.", "The highest power factor is sought among the dopings of 10¹⁷ to 10²¹ per cm³ that give the coefficient the carriers' own sign, and leave the Fermi level within 0.5 eV of the gap. At 300 K its coefficient is under 100 μV/K in size, so the carriers' own conduction of heat would leave a poor thermoelectric."]}, "run_times": {"this_property": ["r²SCAN single point, 2 runs (7 atoms): 6 s (75 k-points) and 13 s (200 k-points) on 4 vCPUs (AMD EPYC).", "r²SCAN single point with band energies, 2 runs (7 atoms, 75 k-points): 7 s (bands at 12 k-points) and 19 s (bands at 49 k-points) on 4 vCPUs (AMD EPYC).", "r²SCAN+SOC single point with band energies, 3 runs (7 atoms, 75 k-points): from 9 s (bands at 27 k-points) to 25 s (bands at 29 k-points) on 16 vCPUs, summing to 56 s.", "r²SCAN+SOC single point with band energies (7 atoms, 75 k-points, bands at 3 k-points): 41 s on 4 vCPUs (Intel Xeon).", "r²SCAN+SOC single point with band energies (7 atoms, 75 k-points, bands at 163 k-points): 2.7 min on 4 vCPUs (Intel Xeon).", "BoltzTraP2, band interpolation and Boltzmann transport, 3 runs (7 atoms, 20 bands): from 22 s to 35 s (both of those: 233 irreducible k-points) on 4 vCPUs (AMD EPYC), summing to 83 s.", "BoltzTraP2, band interpolation and search for valleys (7 atoms, 20 bands, 76 irreducible k-points): 9 s on 4 vCPUs (Intel Xeon).", "Together these used 38 vCPU-minutes."]}}